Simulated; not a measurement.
{"formula": "BiCuSF2", "space_group": "Cmcm", "property": "elastic stiffness", "method": {"name": "r²SCAN, from the stresses under strains of about 1% with the atoms relaxed, at 0 K", "program": "dft", "known_error": "In our tests of r²SCAN on semiconductors and insulators without moments, the bulk modulus was typically 6% from the measured one (167 crystals), and the shear modulus 4%, mostly too high (57)."}, "notes": ["The constants are the independent ones, in Voigt's notation, with x along a and y in the plane of a and b.", "The values leave out spin–orbit coupling.", "The remaining notes are on the crystal's structure and ground state.", "r²SCAN puts Cu's and Ag's filled d levels too high, so such a compound's gap is typically 1 to 2 eV too narrow, and can close.", "With spin–orbit coupling a gap in r²SCAN is usually too narrow, so it needn't be nearer the real one than the gap without."], "values": {"bulk_modulus_GPa": null, "shear_modulus_GPa": null, "young_modulus_GPa": null, "poisson_ratio": null, "elastically_stable": null, "elastic_constants_GPa": {"C11": 99.3, "C12": 25.2, "C13": 63.2, "C22": 40.7, "C23": 48.0, "C33": 165, "C44": 33.8, "C55": 27.2, "C66": -0.5}, "density_g_per_cm3": 6.43}, "structure": {"cell": {"a": 3.864, "b": 12.629, "c": 7.251}, "sites": [["Bi", "4c", 0, 0.2607, 0.25], ["Cu", "4a", 0, 0, 0], ["S", "4c", 0, 0.913, 0.25], ["F", "8f", 0, 0.3142, 0.5604]], "relaxed_in": "r²SCAN", "starting_structure": "a calculated one from the Open Quantum Materials Database"}, "ground_state": {"method": "r²SCAN", "program": "dft", "energy_above_hull_meV_per_atom": 72, "magnetic_order": "none"}, "notes_on_the_results": {"notes": ["No moduli are given, since the strain ε₆ costs too little to tell whether the crystal is mechanically stable."]}, "run_times": {"this_property": ["r²SCAN relaxation in a fixed cell for the elastic constants, 6 runs (10 atoms, 120 k-points): from 7 s to 26 s (both of those: 5 steps) on 16 vCPUs, summing to 90 s.", "r²SCAN relaxation in a fixed cell for the elastic constants (10 atoms, 120 k-points, 1 step): 23 s on 4 vCPUs (Intel Xeon).", "Together these used 26 vCPU-minutes."]}}